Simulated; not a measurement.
{"formula": "KI4", "space_group": "P1", "property": "orbital make-up of the electronic states", "method": {"name": "r²SCAN+rVV10, with Löwdin's projections of the states", "program": "our DFT code", "known_error": "In our tests on 61 crystals, our DFT code and VASP agreed within 0.05 eV on a centre and 1 point on a share nine times in ten, but another choice of orbitals often changes a share by 10 to 60% of itself, and typically moves a centre by 0.1 eV, or by 0.3 for an early metal's d and 0.7 for a metal's p."}, "notes": ["Our DFT code projects the states on free atoms' orbitals, made orthogonal by Löwdin's method, and our own script averages over energy, so counts and shares are approximate.", "A shell's centre is the mean energy of the middle 80% of its filled states, over all its element's atoms, and its marks are the means around their 10% and 90% points. Its count includes its share of the bonds, so a formally empty shell has one too.", "Energies are from the Fermi level, and states are counted down to −17 eV. A shell may have gaps between its marks, so its centre is a mean and needn't be a level. Weight in a distant band can pull a mark far out, and the centre too.", "Densities of states are of both spins, and are converged to about 5%, except beside narrow peaks and in dips. Those at the Fermi level are averaged over about 0.1 eV, so beside a steep edge they take in its tail.", "The empty d shell of K isn't projected on, though those of Ca, Sr and Ba are. So the other atoms' figures take in part of that weight, and can read up to about a fifth higher than they would beside one of those three.", "The rest of the states lies in shells that aren't named, such as most elements' outer s, or in no orbital, as between the atoms. Most metals' empty p shells aren't projected on, so their neighbours' counts and shares take in part of that weight.", "These states are calculated without spin–orbit coupling, which would split I 5p."], "caution": "The crystal's structure or ground state is in some doubt; see the notes after the results.", "values": {"filled_shells": {"K 3p": {"electrons_per_atom": 6.0, "centre_eV": -13.49, "lower_mark_eV": -13.7, "upper_mark_eV": -13.1}, "I 5p": {"electrons_per_atom": 5.2, "centre_eV": -2.08, "lower_mark_eV": -4.3, "upper_mark_eV": -0.8}}, "states_at_the_fermi_level_per_eV_per_atom": 0.15, "mean_states_per_eV_per_atom_in_ranges_from_the_fermi_level": {"−1.5 to 0 eV": 0.95, "−0.3 to 0 eV": 0.18, "0 to 0.3 eV": 0.16, "0 to 1.5 eV": 0.16}, "shares_at_the_fermi_level_percent": {"I 5p": 94, "the rest": 6}, "states_at_the_fermi_level_per_eV_per_atom_of_its_element": {"I 5p": 0.18}}, "structure": {"cell": {"a": 5.065, "b": 6.003, "c": 8.571, "alpha": 76.58, "beta": 73.16, "gamma": 65.24}, "sites": [["K", "1a", 0, 0, 0], ["I", "1a", 0.3958, 0.9229, 0.2938], ["I", "1a", 0.6081, 0.5602, 0.7552], ["I", "1a", 0.6091, 0.0775, 0.7024], ["I", "1a", 0.9263, 0.4387, 0.249]], "relaxed_in": "r²SCAN+rVV10", "starting_structure": "a calculated one from the Alexandria database"}, "ground_state": {"method": "r²SCAN+rVV10", "program": "our DFT code", "energy_above_hull_meV_per_atom": 64, "magnetic_order": "none"}, "notes_on_the_results": {"notes": ["Within 1.5 eV of the Fermi level the density of states, per eV and atom and averaged over about 0.1 eV, is highest (1.72) at −0.95 eV. Within 1.5 eV of the Fermi level it is lowest (0.15) at the Fermi level.", "The remaining notes are on the crystal's structure and ground state.", "The crystal's structure is within 0.1 Å of space group C2.", "Another structure of this formula, one built by analogy with a form of CsI₄, in space group P2_1/c, lies 55 meV per atom below the crystal.", "In our runs, under 1% of the halogen-rich crystals that began from a measured structure were metals without moments. So the real crystal may distort, split its valences or take moments, and have a gap, though HSE06 seldom opened one in such a metal's own structure."]}, "run_times": {"this_property": ["Our DFT code, r²SCAN+rVV10 single point with density of states (5 atoms, 280 k-points, 1,440-point k-mesh for the density of states): 82 s on 16 vCPUs (Intel Xeon)."]}}